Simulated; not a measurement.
{"formula": "ZnO", "space_group": "P6_3mc", "property": "point defect", "of": {"defect": "O vacancy", "site": ["O", "2b", "1/3", "2/3", 0.292]}, "method": {"name": "HSE06 supercell at one k-point, with the atoms held where r²SCAN left them after a search in PBEsol, and corrected for its size", "program": "VASP 6.6.1, with our DFT code for the band gap and the permittivities, and pydefect 0.10.1 for the correction", "known_error": "Seven anion vacancies' levels were 0.5 eV from measured ones on average."}, "notes": ["Charges from +2 to 0 were calculated, in a supercell of 108 atoms whose images lie 9.7 Å apart. There, at one mean-value k-point, away from Γ, VASP relaxed nine defect structures with PBEsol, and then, with r²SCAN, the best at each charge that the defect held. A relaxation stops, often at its first step in the second functional, once it is predicted to gain under 4 meV more in the first or 8 meV in the second, and that gain is counted. One that runs out of steps may have up to 50 meV left. The size correction (after Kumagai and Oba) uses a static permittivity of 9.1 to 9.4 by axis. Of three sites it is on the one that is lowest at a charge of +2, by 0.04 and 0.09 eV in PBEsol. Its other charges were started only there, and on another site its levels may differ.", "The remaining notes are on the crystal's structure and ground state.", "A crystal with this formula and space group has been made, but this one began from another, predicted structure, and needn't have the same arrangement of atoms.", "The gap of an oxide of Zn, Cd, In or tetravalent Sn in r²SCAN is often half the real one."], "caution": "Some of these results are doubtful; see the notes after them.", "structure": {"cell": {"a": 3.224, "c": 15.732}, "sites": [["Zn", "2a", 0, 0, 0], ["Zn", "2b", "1/3", "2/3", 0.1665], ["Zn", "2b", "1/3", "2/3", 0.8333], ["O", "2a", 0, 0, 0.1252], ["O", "2b", "1/3", "2/3", 0.292], ["O", "2b", "1/3", "2/3", 0.9588]], "relaxed_in": "r²SCAN", "starting_structure": "a calculated one from the Open Quantum Materials Database"}, "values": {"host_band_gap_eV": 2.44, "stable_charges": [2, 0], "further_charges_may_be_stable": true, "transition_levels": [{"charges": "+2/0", "above_valence_band_eV": 1.49, "below_conduction_band_eV": 0.95}]}, "ground_state": {"method": "r²SCAN", "program": "our DFT code", "energy_above_hull_meV_per_atom": 6, "magnetic_order": "none"}, "notes_on_the_results": {"notes": ["VASP then ran HSE06 on three of the defect's structures and on the perfect cell, with the atoms held. Those are the states that were stable in r²SCAN or might become so, and the hybrid hasn't tested any other charge. The valence-band top is the perfect cell's highest level, moved by r²SCAN's step from its k-point to the true top, and the gap of 2.4 eV is HSE06's by our DFT code.", "As the Fermi level rises through the gap, the defect's charge goes from +2 to 0. (+2/0) lies 1.49 eV above the valence-band top and 0.95 eV below the conduction-band bottom. It takes more than one electron at once (negative U), and there the charge +1 lies 0.25 eV higher. No negative state was found to be stable in the gap.", "Counting from the valence-band top, the study from r²SCAN's energies, in the same gap, has (+2/0) at 1.46 eV.", "At a charge of +2, its 4 nearest Zn (at first 1.97 Å away) move about 0.4 Å outwards. At a charge of 0, its 4 nearest Zn (at first 1.97 Å away) move about 0.2 Å inwards.", "No run was made at a negative charge, since the search stops where PBEsol shows no level of the defect's own for more electrons, so such a state isn't ruled out. Not every starting structure settled in the search for a distortion that traps an electron at a charge of +2, so a lower state at a charge of +1 may have been missed.", "HSE06 often makes so wide a gap too narrow, by a few tenths of an eV or, in the widest, by over 2 eV, so levels may lie further from one edge or both than is given, and one just inside the true gap may be missed.", "The remaining notes are on the crystal's structure and ground state.", "The crystal lies 6 meV per atom above another structure of this formula, a measured one (COD 2300450) in space group P6_3mc too but with its atoms arranged differently."]}, "run_times": {"this_property": ["Our DFT code, r²SCAN single point (12 atoms, 98 k-points): 8 s on 4 vCPUs (AMD EPYC).", "Our DFT code, HSE06 single point (12 atoms, 162 k-points): 40 s on 16 vCPUs (AMD EPYC).", "Our DFT code, r²SCAN single point with band energies (12 atoms, 162 k-points, bands at 4 k-points): 9 s on 4 vCPUs (AMD EPYC).", "Our DFT code, r²SCAN DFPT Γ-point phonons, permittivity and Born charges with their ground state (12 atoms, 200 k-points, 675-point k-mesh for the density and further k-points of its own for the field's response): 90 s on 16 vCPUs (AMD EPYC).", "pydefect, finite-size charge corrections, 10 runs: 2 to 4 s each on 4 vCPUs (AMD EPYC), summing to 29 s.", "Its runs, timed or not, include those on the perfect crystal, and the semilocal search for the defect's structures."]}}